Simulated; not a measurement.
{"formula": "CaPt2In2", "space_group": "P2_1/m", "property": "Bader charges", "method": {"name": "r²SCAN, with Bader's analysis of the density", "program": "our DFT code", "known_error": "In our tests on over 100 crystals, our DFT code's and VASP's mean charges of an element differed by 0.01 e in the median, and by about 0.3 e at most, in perchlorates, where our DFT code's match a calculation with all the electrons."}, "notes": ["Sites are numbered by element in the order of the structure's list, and are given only where an element's atoms differ by 0.05 e or more.", "A Bader charge is not an oxidation state: in a salt it's usually smaller, and in an alloy it also counts how the atoms share the space.", "Our own script averages the atoms' charges, and gives any maximum of the density on a bond between two like atoms of a non-metal or metalloid to those atoms.", "Electrons between the atoms, as in an electride, count as an atom's unless the density has a maximum there.", "The values leave out spin–orbit coupling."], "values": {"mean_charges_e": {"Ca": 1.46, "Pt": -1.28, "In": 0.55}, "charges_of_unlike_sites_e": {"Pt1": -1.41, "Pt2": -1.14, "In1": 0.62, "In2": 0.47}, "mean_basin_volumes_Å3": {"Ca": 14.6, "Pt": 28.0, "In": 20.9}}, "structure": {"cell": {"a": 5.041, "b": 4.615, "c": 9.84, "beta": 100.71}, "sites": [["Ca", "2e", 0.224, 0.25, 0.2651], ["Pt", "2e", 0.1654, 0.25, 0.8781], ["Pt", "2e", 0.6637, 0.25, 0.5091], ["In", "2e", 0.1987, 0.25, 0.6137], ["In", "2e", 0.7052, 0.25, 0.9802]], "relaxed_in": "r²SCAN", "starting_structure": "a calculated one from the Alexandria database"}, "ground_state": {"method": "r²SCAN", "program": "our DFT code", "energy_above_hull_meV_per_atom": 48, "magnetic_order": "none"}, "run_times": {"this_property": ["Our DFT code, r²SCAN single point with Bader charges (10 atoms, 384 k-points): 15 s on 16 vCPUs (AMD EPYC)."]}}